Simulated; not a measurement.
{"step": "Si2Cl6* → SiCl2SiCl3* + Cl*", "face": "TiSi(210)", "about": "Part of a network of reactions for the thermal atomic layer deposition of TiSi on itself. The slab was cut from the crystal at rev-vdW-DF2's lattice (a = 6.520, b = 3.632, c = 4.994 Å), and is 8.2 Å thick, with its lowest 56% of atoms held and Si outermost. In rev-vdW-DF2 it had the lowest surface energy of 38 endings of 9 low-index faces that aren't polar, each in its smallest cell, at chemical potentials midway between those of the film's equilibria with its two neighbouring solids. In rev-vdW-DF2's tests of this slab with Cl, CO and an adatom, a finer k-mesh than the energies' moved an energy of adsorption by up to 0.005 eV (0.3%), a wider cell (where the site was the same) by 0.006 eV (0.4%), and more held layers by 0.03 eV (1.6%), where the percentages are of those energies' mean size.", "method": "Plane-wave PAW DFT in our DFT code. rev-vdW-DF2 made the structures and vibrations, from starts that learned potentials proposed, and r²SCAN+rVV10, optB88-vdW and RPBE are single points on those structures. optB88-vdW is close kin to rev-vdW-DF2, so their agreement shows little, and RPBE has no dispersion, so it binds large fragments too weakly. A star marks what is adsorbed. Each fragment is alone in its cell on a clean face, where a film that grows is crowded and rough. Energies are electronic, with no zero-point energy unless they say so. The slab is Ti32Si32, with its lowest 36 atoms held, in a cell of 0.97 nm² by 27.5 Å, with a dipole correction. Its k-mesh is 2×2 shifted for structures and 3×3 shifted for energies, which are extrapolated from a Gaussian smearing of 0.2 eV. Each energy had a search for lower electronic states. rev-vdW-DF2's also tested for a magnet, and the other methods have spin only where it found one. Wavenumbers are with the slab held still, so by the reduced mass the stretch of a bond to one of its atoms is too low, by up to about half where that atom is much the lighter. Reactants and products are each at their lowest found, and apart, from runs that aren't among those timed here. For a metal complex that any cycle doses, a whole silane, H2, O2, O3 and N2O, that is only among the forms in which it lands from the gas. Free molecules and solids were relaxed in rev-vdW-DF2 too, in cells and meshes of their own, and each method has one cutoff for them and the slab. Atoms count as bonded within 1.22 times the sum of their covalent radii plus 0.1 Å, and hollows of different stacking aren't told apart.", "search": "The learned potential PET-MAD began 18 scans and 40 guesses with the bonds half made, and refined the lowest, which it also tried at 24 other places. Another learned potential climbed from 32 copies of the lowest tops. DFT tried 2 of the lowest paths, and a lower one may exist. Moves between sites and conformers are taken to be faster than the step. One calculator jumped between all these structures, which is the likely cause of any warning on its trajectory's energy.", "known_errors": ["Against 15 barriers of small molecules on Ru, Rh, Ir and NiAl, derived from measurements (three are those of functionals that match molecular beams, one of them RPBE), the mean absolute error was 0.41 eV (46% of the mean size) in rev-vdW-DF2, 0.50 (55%) in r²SCAN+rVV10, 0.35 (39%) in optB88-vdW and 0.16 (18%) in RPBE. On average rev-vdW-DF2 put the 7 from the gas 0.56 eV (77%) too low, the 5 splittings on the surface 0.29 eV (31%) too low and the 3 recombinations 0.28 eV (22%) too high. In rev-vdW-DF2, 29 differences between them of over 0.2 eV (0.87 on average) were 58% off, and 86% had the right sign. So rev-vdW-DF2 missed our pass mark (0.2 eV and 25%, with differences under 50% off and 85% right in sign). RPBE met it. Trends between faces are barely tested. No measured case had a halogen, a precursor or a large ligand, or was on Mo or a silicide.", "A random 162 steps were searched again on PET-MAD alone, about three times as hard and from another seed. In rev-vdW-DF2 its top was over 0.1 eV lower (about 14% of a typical barrier) in 24, and that much higher in 11. Only 10 of the lower ones were converged saddles that lead to the products, and those were at most 0.5 eV lower.", "As a test of the program alone, VASP made r²SCAN+rVV10 single points on the same structures for 1099 steps of smaller fragments without spin. Its barriers differed from our DFT code's by a mean 0.004 eV (0.6% of their mean size), and by at most 0.03."], "outcome": "The top is a saddle that was converged on DFT's forces, with a negative curvature along its mode. DFT relaxations from its two sides gave the structures before and after it. Those could stop at 0.05 eV/Å, so either may be a shelf and no true minimum. It's the highest point of a path of several stages, not all of which DFT followed. The saddle's mode hardly changes the reacting Si–Cl distance, so it's mainly another motion, such as a turn, a slide or an approach to the slab.", "top_above_the_reactants_eV": {"rev-vdW-DF2": 0.07, "r²SCAN+rVV10": 0.18, "optB88-vdW": 0.1, "RPBE": 0.27, "range": "0.20 eV, 129% of their mean size (0.11 eV without RPBE)"}, "top_above_the_free_molecule_eV": {"rev-vdW-DF2": -0.92, "r²SCAN+rVV10": -0.81, "optB88-vdW": -1.01, "RPBE": 0.82, "range": "1.83 eV, 206% of their mean size (0.20 eV without RPBE)", "signs": "differ, but only by RPBE's"}, "reaction_energy_eV": {"rev-vdW-DF2": -1.82, "r²SCAN+rVV10": -1.7, "optB88-vdW": -1.79, "RPBE": -1.58, "range": "0.24 eV, 14% of their mean size (0.12 eV without RPBE)", "signs": "agree"}, "rates": {"about": "By transition-state theory, at kT/h over the highest in free energy of the top and the two sides, with no tunnelling, diffusion or count of equivalent paths. Where two fragments meet, a constant is per site, and is to be multiplied by both coverages. The adsorbate's atoms vibrate harmonically on a rigid slab, with imaginary modes and those under 50 cm⁻¹ raised to that, which understates the entropy of what is loosely bound.", "°C": [200, 300, 400], "forward": {"rev-vdW-DF2_zero_point_change_to_the_top_eV": -0.03, "rev-vdW-DF2_prefactor_over_the_top_at_300_°C_per_s": "1.4e+12", "log10_rate_constant_per_s": {"rev-vdW-DF2": [11.7, 11.8, 11.9], "r²SCAN+rVV10": [10.5, 10.8, 11.0], "optB88-vdW": [11.4, 11.5, 11.6], "RPBE": [9.5, 10.0, 10.4], "range": [2.2, 1.8, 1.5], "range_without_RPBE": [1.2, 1.0, 0.9]}}, "backward": {"rev-vdW-DF2_zero_point_change_to_the_top_eV": 0.0, "rev-vdW-DF2_prefactor_over_the_top_at_300_°C_per_s": "1.4e+12", "log10_rate_constant_per_s": {"rev-vdW-DF2": [-8.0, -4.5, -2.1], "r²SCAN+rVV10": [-7.9, -4.4, -1.9], "optB88-vdW": [-8.1, -4.5, -2.1], "RPBE": [-7.6, -4.1, -1.7], "range": [0.5, 0.4, 0.4], "range_without_RPBE": [0.2, 0.1, 0.2]}}, "from_the_gas": {"about": "Of an ideal gas that is trapped at every collision, and then either leaves or takes this step, on 15 sites a nm².", "collisions_per_site_and_s_at_10_Pa": [4900.0, 4500.0, 4100.0], "log10_chance_per_collision": {"rev-vdW-DF2": [0.0, 0.0, 0.0], "r²SCAN+rVV10": [0.0, 0.0, -0.1], "optB88-vdW": [0.0, 0.0, 0.0], "RPBE": [-14.3, -12.6, -11.4], "range": [14.3, 12.6, 11.4], "range_without_RPBE": [0.0, 0.0, 0.1]}}}, "in_rev-vdW-DF2": {"apart": {"Si2Cl6*": "Cl to 1 Ti (×2)", "Cl*": "Cl to 1 Ti", "SiCl2SiCl3*": "Cl to 1 Ti (×3); Si to 1 Ti"}, "along_the_path": {"before": {"eV_against_the_top_on_the_structures_mesh": -0.03, "parting_Si5–Cl8_Å": 2.19, "bonded": "Cl to 1 Ti (×3); Si to 1 Si"}, "top": {"eV_against_the_top_on_the_structures_mesh": 0.0, "parting_Si5–Cl8_Å": 2.29, "bonded": "Cl to 1 Ti (×2); Si to 1 Si"}, "after": {"eV_against_the_top_on_the_structures_mesh": -0.44, "parting_Si5–Cl8_Å": 3.5, "bonded": "Cl to 1 Ti (×2); Si to 1 Si"}}, "at_the_top": {"bonds_to_the_slab_Å": {"Cl4–Ti(s)": [2.53], "Si5–Si(s)": [2.58], "Cl8–Ti(s)": [2.43]}, "own_bonds_Å": {"Cl1–Si2": 2.08, "Si2–Cl3": 2.05, "Si2–Cl4": 2.15, "Si2–Si5": 2.41, "Si5–Cl6": 2.13, "Si5–Cl7": 2.14, "Si5–Cl8": 2.29}, "bader_charge_e": -0.75, "bader_charges_e": {"Cl1": -0.75, "Si2": 1.84, "Cl3": -0.7, "Cl4": -0.74, "Si5": 1.72, "Cl6": -0.74, "Cl7": -0.7, "Cl8": -0.68}, "work_function_eV": {"clean": 4.59, "with_it": 5.1}, "d_band_centre_of_the_bonded_atoms_when_clean_eV": 0.99, "largest_move_of_a_slab_atom_Å": 0.12, "wavenumbers_cm-1": "28i 29 43 49 51 71 79 98 104 120 126 145 169 184 188 211 236 265 315 409 426 465 496 558", "structure_Å": "Cl1 0.00 0.00 2.63; Si2 0.32 -1.96 3.26; Cl3 -0.43 -2.11 5.17; Cl4 -1.07 -3.17 2.14; Si5 2.51 -2.66 2.56; Cl6 2.41 -4.76 2.23; Cl7 3.07 -2.47 4.62; Cl8 4.73 -2.28 2.09; Ti(s) -0.42 -3.26 -0.30; Si(s) 1.91 -2.19 0.10; Ti(s) 4.61 -2.14 -0.33"}}, "notes": ["Si2Cl6* is taken as it lands from the gas, with no full bond from its Si to the slab. A form with one may be much lower, and may be the one in which it lands on another face.", "In RPBE the reactant lies above the free molecule at this structure, so that method's rates here mean little."], "run_times": ["a search for a fragment's poses with the learned potential PET-MAD (72 atoms): 452 s on 16 vCPUs (AMD EPYC).", "a search for a step's saddles with the learned potential PET-MAD (72 atoms): 1,246 s on 16 vCPUs (Intel Xeon).", "rev-vdW-DF2 search for a saddle and its ends in our DFT code, with the learned potential PET-MAD choosing the steps, 2 runs (72 atoms): 309 to 556 s each on 16 vCPUs (AMD EPYC).", "rev-vdW-DF2 relaxation of a slab in our DFT code (64 atoms): 52 s on 16 vCPUs (Intel Xeon).", "rev-vdW-DF2 single point on a slab in our DFT code, with a search for lower electronic states, 3 runs (64 to 72 atoms): 33 to 312 s each on 16 vCPUs (AMD EPYC, Intel Xeon).", "r²SCAN+rVV10 single point on a slab in our DFT code, with a search for lower electronic states, 2 runs (64 to 72 atoms): 89 to 344 s each on 16 vCPUs (AMD EPYC, Intel Xeon).", "optB88-vdW single point on a slab in our DFT code, with a search for lower electronic states, 2 runs (64 to 72 atoms): 37 to 43 s each on 16 vCPUs (AMD EPYC, Intel Xeon).", "RPBE single point on a slab in our DFT code, with a search for lower electronic states, 2 runs (64 to 72 atoms): 33 to 92 s each on 16 vCPUs (AMD EPYC).", "searches for saddles and their ends with a learned potential, and not DFT (72 atoms): 25 s on one shared H100.", "rev-vdW-DF2 force constants of an adsorbate by finite differences in our DFT code, 2 runs (72 atoms): 503 to 507 s each on 16 vCPUs (Intel Xeon)."]}